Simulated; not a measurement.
{"formula": "Pd5Zn3", "space_group": "Pbam", "property": "electric field gradients and quadrupole couplings", "method": {"name": "r²SCAN", "program": "our DFT code", "known_error": "In our tests on 74 crystals, 83 quadrupole couplings of various elements lay typically 10% from the measured ones, and within 25% four times in five, though small ones can be far off."}, "notes": ["The gradients are for atoms at rest. Vzz is the tensor's principal value of largest size. A coupling is the size of eQVzz/h, for the isotope's tabulated quadrupole moment Q (Stone, IAEA, INDC(NDS)-0833, 2021). A site's number counts its element's sites in the structure's order."], "caution": "Some of these results are doubtful; see the notes after them.", "structure": {"cell": {"a": 5.323, "b": 10.275, "c": 4.166}, "sites": [["Pd", "2a", 0, 0, 0], ["Pd", "4g", 0.1278, 0.2649, 0], ["Pd", "4h", 0.1705, 0.6123, 0.5], ["Zn", "2c", 0, 0.5, 0], ["Zn", "4h", 0.1571, 0.8666, 0.5]], "relaxed_in": "r²SCAN", "starting_structure": "a guess, made by putting other elements into another crystal's structure, and relaxing or resizing it with learned potentials"}, "values": {"sites": {"Pd1": {"Vzz_1e21_V_per_m2": -3.56, "asymmetry": 0.42, "isotope": "105Pd", "quadrupole_coupling_size_MHz": 56.8, "highest_NQR_line_MHz": 16.5}, "Pd2": {"Vzz_1e21_V_per_m2": -2.8, "asymmetry": 0.01, "isotope": "105Pd", "quadrupole_coupling_size_MHz": 44.7, "highest_NQR_line_MHz": 13.4}, "Pd3": {"Vzz_1e21_V_per_m2": -2.35, "asymmetry": 0.67, "isotope": "105Pd", "quadrupole_coupling_size_MHz": 37.5, "highest_NQR_line_MHz": 10.5}, "Zn1": {"Vzz_1e21_V_per_m2": 1.67, "asymmetry": 0.08, "Vzz_axis": "along a (towards a neighbouring Pd)", "isotope": "67Zn", "quadrupole_coupling_size_MHz": 4.93, "highest_NQR_line_MHz": 1.48}, "Zn2": {"Vzz_1e21_V_per_m2": 1.41, "asymmetry": 0.32, "Vzz_axis": "at 49° to its shortest bond (to Pd)", "isotope": "67Zn", "quadrupole_coupling_size_MHz": 4.16, "highest_NQR_line_MHz": 1.23}}}, "ground_state": {"method": "r²SCAN", "program": "our DFT code", "energy_above_hull_meV_per_atom": 0, "magnetic_order": "none"}, "notes_on_the_results": {"notes": ["The gradient at Pd1, Pd2 and Pd3 is what is left of large parts that cancel. In our repeats of gradients over 0.3 × 10²¹ V/m² that passed our other checks, our DFT code's and VASP's sizes differed by over a quarter at 3 of 36 sites of Pd and 12 of 55 of Pt.", "At Pd1, Pd2 and Pd3, a coarser mesh of k-points may change the gradient by up to a quarter, or by 0.04 × 10²¹ V/m² where it is small."]}, "run_times": {"this_property": ["Our DFT code, r²SCAN single point with electric field gradients, 2 runs (16 atoms): 18 s (378 k-points) and 35 s (840 k-points) on 16 vCPUs (AMD EPYC)."]}}